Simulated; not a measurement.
{"formula": "C19H17NS2", "space_group": "P-1", "property": "orbital make-up of the electronic states", "method": {"name": "r²SCAN+rVV10, with Löwdin's projections of the states", "program": "our DFT code", "known_error": "In our tests on 61 crystals, our DFT code and VASP agreed within 0.05 eV on a centre and 1 point on a share nine times in ten, but another choice of orbitals often changes a share by 10 to 60% of itself, and typically moves a centre by 0.1 eV, or by 0.3 for an early metal's d and 0.7 for a metal's p."}, "notes": ["Our DFT code projects the states on free atoms' orbitals, made orthogonal by Löwdin's method, and our own script averages over energy, so counts and shares are approximate.", "A shell's centre is the mean energy of the middle 80% of its filled states, over all its element's atoms, and its marks are the means around their 10% and 90% points. Its count includes its share of the bonds, so a formally empty shell has one too.", "What a shell has below the lowest energy that is counted, as in the 2s bands of N, O and F, is left out, so its count can be short.", "Energies are from the valence-band top, and states are counted down to −12 eV. A shell may have gaps between its marks, so its centre is a mean and needn't be a level. Weight in a distant band can pull a mark far out, and the centre too.", "The shares of the highest filled and the lowest empty state are means over any states that are degenerate with them. Those within 0.3 eV can differ, since a flatter band nearby can outweigh that state.", "The rest of the states lies in shells that aren't named, such as most elements' outer s, or in no orbital, as between the atoms.", "The remaining notes are on the crystal's structure and ground state.", "In a crystal of molecules, the gap in r²SCAN+rVV10 was typically 35 to 45% narrower than by G₀W₀ in our tests."], "structure": {"cell": {"a": 8.71, "b": 10.179, "c": 10.097, "alpha": 100.75, "beta": 113.92, "gamma": 98.44}, "sites": [["C", "2i", -0.0104, 0.3788, 0.0937], ["C", "2i", -0.012, 0.4694, 0.2143], ["C", "2i", 0.0394, 0.1076, 0.3327], ["C", "2i", 0.1606, 0.0154, 0.3386], ["C", "2i", 0.1444, 0.3515, 0.1012], ["C", "2i", 0.1417, 0.5323, 0.3453], ["C", "2i", 0.2383, 1.0051, 0.2415], ["C", "2i", 0.2353, 0.1638, 0.7606], ["C", "2i", 0.2966, 0.8621, 0.4532], ["C", "2i", 0.2984, 0.4165, 0.2306], ["C", "2i", 0.2972, 0.5059, 0.3521], ["C", "2i", 0.273, 0.0907, 0.8694], ["C", "2i", 0.3495, 0.9188, 0.2537], ["C", "2i", 0.318, 0.7834, 0.5679], ["C", "2i", 0.38, 0.846, 0.3617], ["C", "2i", 0.3486, 0.2884, 0.7883], ["C", "2i", 0.423, 0.1459, 0.0063], ["C", "2i", 0.4649, 0.7302, 0.9678], ["C", "2i", 0.5003, 0.6586, 0.0773], ["H", "2i", 0.0049, 0.8964, 0.581], ["H", "2i", 0.1026, 0.2148, 0.3503], ["H", "2i", 0.1316, 0.5063, 0.7925], ["H", "2i", 0.1304, 0.6691, 0.0078], ["H", "2i", 0.1456, 0.2819, 0.0063], ["H", "2i", 0.1193, 0.1245, 0.6551], ["H", "2i", 0.2086, 0.0624, 0.1576], ["H", "2i", 0.3165, 0.8466, 0.6673], ["H", "2i", 0.3172, 0.3439, 0.7024], ["H", "2i", 0.3482, 0.6911, 0.862], ["H", "2i", 0.4125, 0.9069, 0.1805], ["H", "2i", 0.4173, 0.5562, 0.4523], ["H", "2i", 0.4116, 0.5627, 0.058], ["H", "2i", 0.4203, 0.3976, 0.2365], ["H", "2i", 0.4677, 0.779, 0.3748], ["H", "2i", 0.4382, 0.7496, 0.6025], ["H", "2i", 0.4531, 0.0901, 0.0915], ["N", "2i", 0.1886, 0.945, 0.4415], ["S", "2i", 0.1314, 0.6369, 0.5009], ["S", "2i", 0.1472, 0.9293, 0.8486]], "relaxed_in": "r²SCAN+rVV10", "starting_structure": "a measured one from the Crystallography Open Database"}, "values": {"filled_shells": {"C 2p": {"electrons_per_atom": 2.8, "centre_eV": -4.98, "lower_mark_eV": -9.3, "upper_mark_eV": -1.4}, "H 1s": {"electrons_per_atom": 0.7, "centre_eV": -5.97, "lower_mark_eV": -9.8, "upper_mark_eV": -3.3}, "N 2p": {"electrons_per_atom": 3.6, "centre_eV": -3.66, "lower_mark_eV": -9.4, "upper_mark_eV": -1.1}, "S 3p": {"electrons_per_atom": 3.9, "centre_eV": -2.67, "lower_mark_eV": -6.5, "upper_mark_eV": -0.1}}, "shares_within_0.3_eV_of_the_valence_band_top_percent": {"S 3p": 56, "C 2p": 39, "H 1s": 2, "N 2p": 1, "the rest": 2}, "shares_within_0.3_eV_of_the_conduction_band_bottom_percent": {"C 2p": 69, "N 2p": 15, "S 3p": 6, "H 1s": 2, "the rest": 8}, "shares_of_the_highest_filled_state_percent": {"S 3p": 50, "C 2p": 44, "N 2p": 3, "H 1s": 1, "the rest": 2}, "shares_of_the_lowest_empty_state_percent": {"C 2p": 64, "N 2p": 19, "S 3p": 8, "H 1s": 1, "the rest": 8}}, "ground_state": {"method": "r²SCAN+rVV10", "program": "our DFT code", "energy_above_hull_meV_per_atom": 171, "magnetic_order": "none"}, "notes_on_the_results": {"notes": ["The remaining notes are on the crystal's structure and ground state.", "Its volume ends 5% smaller than in the measured structure from which it began. The calculation leaves out thermal and zero-point expansion."]}, "run_times": {"this_property": ["Our DFT code, r²SCAN+rVV10 single point with density of states (78 atoms, 36 k-points, 336-point k-mesh for the density of states): 4.0 min on 16 vCPUs (AMD EPYC)."]}}